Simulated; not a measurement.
{"formula": "NiTe2", "space_group": "P-3m1", "property": "relaxed structure and ground state", "method": {"name": "rVV10", "program": "VASP 6.6.1", "in_general": "The crystal is relaxed with density functional theory in VASP, a plane-wave PAW code, using rVV10, a nonlocal van der Waals functional, with spin. DFT starts from a learned potential's guess (PET-MAD or PET-OMat) where that lies near the starting structure, and from the starting structure too where the guess goes far. A few collinear magnetic orders are tried wherever a moment survives, and the relaxation keeps the starting symmetry unless such an order lowers it. All this is at 0 K, for perfectly ordered crystals, without zero-point energy, spin–orbit coupling or a Hubbard U. VASP gives the energies, forces and stresses, and our own optimiser moves the atoms and the cell, with the stress corrected for the finite cutoff."}, "structure": {"cell": {"a": 3.935, "c": 5.407}, "sites": [["Ni", "1a", 0, 0, 0], ["Te", "2d", "1/3", "2/3", 0.2462]], "relaxed_in": "rVV10", "starting_structure": "a measured one from the Crystallography Open Database", "before_relaxation": {"space_group": "P-3m1", "cell": {"a": 3.869, "c": 5.308}, "sites": [["Ni", "1a", 0, 0, 0], ["Te", "2d", "1/3", "2/3", 0.25]]}}, "values": {"volume_Å3_per_atom": 24.17, "density_g_per_cm3": 7.19, "formation_energy_eV_per_atom": -0.167, "band_gap_eV": 0.0, "magnetic_order": "none"}, "measured": ["Measured at an unlisted temperature: a = 3.869 Å and c = 5.308 Å (Tengner, Zeitschrift für anorganische und allgemeine Chemie 239, 126, 1938; COD 1539163). Cells that old were often given in kX units, and so may be 0.2% too short. The relaxed volume is 5.4% larger. In the measured cell, the relaxed fractional coordinates put every atom within 0.02 Å of its measured place."], "notes_on_the_results": {"notes": ["Relaxed NiTe₂: space group P-3m1, 3 atoms in the primitive cell, 24.17 Å³ per atom, 7.19 g/cm³", "Neighbours: Ni has 6 Te at 2.63 Å [NiTe₆ octahedron, angles 83 to 97°]. Te has 3 Ni at 2.63 Å. The shortest Ni–Ni distance is 3.93 Å.", "The strongest bonds, judged by their lengths, form layers, and the shortest contact between those is Te–Te at 3.56 Å.", "Formation energy: −0.167 eV per atom, from ferromagnetic fcc Ni (space group Fm-3m) and trigonal Te (space group P3_121).", "Magnetism: no moments. No lower state came from starting with parallel or opposed spins.", "Band gap (rVV10): none, so it is a metal. The density of states at the Fermi level, averaged over about 0.1 eV, is 0.60 per eV per atom."]}, "run_times": {"this_calculation": ["VASP, rVV10 single point, 8 runs (light settings): from 17 s (3 atoms, 384 k-points) to 2.3 min (6 atoms, 192 k-points, spin-polarised) on 16 vCPUs, summing to 7.3 min.", "The learned potential PET-OMat, finite-difference Hessian to precondition DFT's relaxation, 2 runs (3 atoms): 9 to 11 s each on 4 vCPUs (Intel Xeon).", "VASP, rVV10 relaxation, 2 runs (3 atoms, 4 steps): 1.9 min (288 k-points) and 4.2 min (1,764 k-points) on 16 vCPUs (AMD EPYC).", "VASP, rVV10 single point with band energies (3 atoms, 800 k-points, bands at 195 k-points): 62 s on 16 vCPUs (Intel Xeon).", "Together these used 3.9 vCPU-hours."]}}